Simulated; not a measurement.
{"formula": "LiAgHgI4", "space_group": "I-4", "property": "band gap", "method": {"name": "HSE06, without phonons or spin–orbit coupling, but for the values that name the coupling", "program": "dft", "known_error": "In our tests on 80 compounds of Cu or Ag, HSE06 missed the measured gap by 0.35 eV on average, and was usually too narrow."}, "notes": ["The change that spin–orbit coupling makes to the gap is from HSE06 made self-consistent with it."], "structure": {"cell": {"a": 6.282, "c": 12.723}, "sites": [["Li", "2a", 0, 0, 0], ["Ag", "2c", 0, 0.5, 0.25], ["Hg", "2b", 0, 0, 0.5], ["I", "8g", 0.2256, 0.263, 0.8685]], "relaxed_in": "r²SCAN+rVV10", "starting_structure": "a calculated one, made by putting other elements into a structure from the Materials Project or the Crystallography Open Database and relaxing it with the learned potential PET-OMat"}, "values": {"band_gap_eV": 2.64, "gap_type": "direct", "valence_top_at": "Γ", "conduction_bottom_at": "Γ", "least_direct_gap_eV": 2.64, "band_gap_with_spin_orbit_eV": 2.33, "least_direct_gap_with_spin_orbit_eV": 2.33}, "ground_state": {"method": "r²SCAN+rVV10", "program": "dft", "energy_above_hull_meV_per_atom": 9, "band_gap_eV": 1.97, "band_gap_with_spin_orbit_eV": 1.72, "magnetic_order": "none"}, "run_times": {"this_property": ["HSE06 single point with band energies (7 atoms, 4×4×4 k-mesh, bands at 2 k-points): 24 s on 16 vCPUs (AMD EPYC).", "HSE06 single point (7 atoms, 16 k-points): 17 s on 16 vCPUs (AMD EPYC).", "HSE06+SOC single point (7 atoms, 16 k-points): 26 s on 16 vCPUs (AMD EPYC).", "Together these used 18 vCPU-minutes."]}}